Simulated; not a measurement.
{"formula": "Sc2Pd8Te", "space_group": "P4/mmm", "property": "electric field gradients and quadrupole couplings", "method": {"name": "r²SCAN", "program": "our DFT code", "known_error": "In our tests on 74 crystals, 83 quadrupole couplings of various elements lay typically 10% from the measured ones, and within 25% four times in five, though small ones can be far off."}, "notes": ["The gradients are for atoms at rest. Vzz is the tensor's principal value of largest size. A coupling is the size of eQVzz/h, for the isotope's tabulated quadrupole moment Q (Stone, IAEA, INDC(NDS)-0833, 2021). A site's number counts its element's sites in the structure's order.", "Spin–orbit coupling is left out, which can move the gradients at and beside Te. In our tests it moved some heavy elements' by next to nothing, and Bi's in Bi₂Se₃ by over half."], "caution": "Some of these results are doubtful; see the notes after them.", "structure": {"cell": {"a": 4.027, "c": 11.342}, "sites": [["Sc", "2g", 0, 0, 0.3313], ["Pd", "2e", 0, 0.5, 0.5], ["Pd", "2h", 0.5, 0.5, 0.3272], ["Pd", "4i", 0, 0.5, 0.1559], ["Te", "1c", 0.5, 0.5, 0]], "relaxed_in": "r²SCAN", "starting_structure": "a calculated one, made by putting other elements into a structure from the Materials Project or the Crystallography Open Database and relaxing it with the learned potential PET-OMat"}, "values": {"sites": {"Sc": {"Vzz_1e21_V_per_m2": 0.05, "asymmetry": 0.0, "Vzz_axis": "along c", "isotope": "45Sc", "quadrupole_coupling_size_MHz": 0.276, "highest_NQR_line_MHz": 0.059}, "Pd1": {"Vzz_1e21_V_per_m2": -9.54, "asymmetry": 0.04, "isotope": "105Pd", "quadrupole_coupling_size_MHz": 152, "highest_NQR_line_MHz": 45.7}, "Pd2": {"Vzz_1e21_V_per_m2": -6.79, "asymmetry": 0.0, "isotope": "105Pd", "quadrupole_coupling_size_MHz": 108, "highest_NQR_line_MHz": 32.5}, "Pd3": {"Vzz_1e21_V_per_m2": 4.08, "asymmetry": 0.06, "isotope": "105Pd", "quadrupole_coupling_size_MHz": 65.1, "highest_NQR_line_MHz": 19.5}, "Te": {"Vzz_1e21_V_per_m2": 4.38, "asymmetry": 0.0}}}, "ground_state": {"method": "r²SCAN", "program": "our DFT code", "energy_above_hull_meV_per_atom": 0, "magnetic_order": "none"}, "notes_on_the_results": {"notes": ["At Sc, a coarser mesh of k-points changes the gradient by 14%.", "The gradient at Pd1, Pd2 and Pd3 is what is left of large parts that cancel. In our repeats of gradients over 0.3 × 10²¹ V/m² that passed our other checks, our DFT code's and VASP's sizes differed by over a quarter at 3 of 36 sites of Pd and 12 of 55 of Pt.", "At Pd1, Pd2, Pd3 and Te, a coarser mesh of k-points may change the gradient by up to a quarter, or by 0.04 × 10²¹ V/m² where it is small."]}, "run_times": {"this_property": ["Our DFT code, r²SCAN single point with electric field gradients (11 atoms, 968 k-points): 11 s on 16 vCPUs (AMD EPYC).", "Our DFT code, r²SCAN single point with electric field gradients (11 atoms, 432 k-points): 20 s on 4 vCPUs (AMD EPYC).", "Together these used 4.3 vCPU-minutes."]}}